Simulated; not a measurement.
{"title": "Selective deposition: H₂ [hydrogen] on what MoCl₅ [molybdenum pentachloride] leaves on amorphous TiO₂ with 4.1 OH per nm²", "notation": "A star marks what is bound to the surface. Where an atom is called the face's, it may be the fragment's.", "series": [{"series": "Selective deposition: H₂ [hydrogen] on what MoCl₅ [molybdenum pentachloride] leaves on each surface", "what_changes": "the surface"}, {"series": "Selective deposition: H₂ [hydrogen] on what each precursor leaves on amorphous TiO₂ with 4.1 OH per nm²", "what_changes": "the precursor"}, {"series": "Selective deposition: each co-reactant on what MoCl₅ [molybdenum pentachloride] leaves on amorphous TiO₂ with 4.1 OH per nm²", "what_changes": "the co-reactant"}], "method": {"slab": "The slab is a free film of fixed area, which a learned potential quenched from the melt and r²SCAN+rVV10 relaxed. Its lower part is held, and its back is bare. r²SCAN+rVV10 chose the places of three split water molecules on top, and found none of the potential's annealed forms lower. It carries the product of the fastest first reaction that was found, O–H* + MoCl₅ → O–MoCl₄* + HCl. For this record DFT relaxed all but the 47 held atoms of the slab's 121 (MoTi₃₆H₅O₇₅Cl₄), in a periodic cell of 13.00 by 13.00 Å at 120° (1.46 nm²) that is 30 Å high.", "dft": "Plane-wave PAW DFT, with a cutoff of 540 eV (around which the plane waves fade out), the Γ point alone, Gaussian smearing of 0.01 eV and a dipole correction. Each gas is one molecule in a box, at the same cutoff. Structures were converged on r²SCAN+rVV10's own forces, to 0.03 eV/Å unless a doubt says otherwise, by our optimiser, in which a learned potential only chooses the next point. Each energy is then a single point with a search for lower electronic states, magnetic ones included. The values in HSE06-D3(BJ), optB88-vdW and rev-vdW-DF2 are such single points on r²SCAN+rVV10's structures, and not those methods' own minima or saddles. ωB97M-V was run only where r²SCAN+rVV10 gives the slab a gap of over 1.2 eV in all the states concerned.", "search_for_poses": "The bound state is the lowest unreacted one that the searches for reactions met, so only places near the reacting sites were tried.", "search_for_reactions": "The sorts of reaction were chosen by rule, from the molecule's groups and the face's sites. Each was searched with the potential PET-MAD (PET-MAD-S 1.6, learned from r²SCAN without spin), with D3(BJ) added, from many docked starts at a few sites of each kind, by climbing from half-made bonds and by driving them. A second search with a learned potential proposed further paths. DFT followed the likeliest paths of the likeliest sorts, going by their tops and by how firmly their products are held. A product is its own path's, and a lower one may lie at another site. A saddle has a negative curvature in DFT, and was followed down on both sides. No barrier was searched for between the gas, the bound state and a path's own start. A lower path, or another reaction altogether, may exist.", "warnings": "The optimiser's points go through the program's interface for dynamics, which can warn of a trajectory's energy whenever the search jumps to an unrelated structure. A real change of electronic state at a given structure shows against its single point, and is then listed as a doubt.", "states": "All of these are r²SCAN+rVV10's, unless a key names another method. An atom's number is its place in the cell, and a bonded neighbour is any atom within about 1.3 times the sum of the covalent radii, which at a saddle can be a mere contact. Energies count from the surface before the step, with any arriving gas far away. An imaginary wavenumber is from DFT's curvature along a direction that the optimiser's model gave, so its size is a lower limit. Atoms' moments are Hirshfeld's. A slab's gap and edges are those of the whole thin slab at its k-points, surface states and underside included, so they aren't the material's own. Where a molecule has no bound empty level, its LUMO is a state of its box. The dipole is the whole cell's, and is positive where its positive end is on top. Lists of vibrations hold the other atoms still, and so can give a smaller imaginary one. Positions are those of the molecule and the atoms that hold it, with the vacuum along +z."}, "known_errors": ["This method's transition states missed our check against measurements: r²SCAN+rVV10 put 18 of 19, mostly of small molecules on silicon and metals, lower against the gas than experiments do, and was off by 0.38 eV on average (76% of their mean size, or 3.7 decades in a rate at 250 °C), and rev-vdW-DF2 by 0.30 eV (59%). A second check judged r²SCAN+rVV10's mean errors by pass marks that we fixed beforehand. Its measurements are mostly of small molecules, and its desorptions mostly of weakly bound ones, near 200 K. The 55 free-energy barriers to desorption from metals were 22% off, mostly too high, which passes, but is no better than guessing one value for all (rev-vdW-DF2 was 30% off, mostly too low, and misses). Without Au and Ag r²SCAN+rVV10's error is 32%, which would miss. The 31 on bare oxides and graphite were 18% off, which passes (rev-vdW-DF2 was 29% off, and misses). The 20 prefactors of desorption were 1.5 decades off, mostly too high, which only just passes, but is no better than guessing one value for all. The 16 free-energy barriers to a first reaction on metals were 26% off, mostly too low, which misses (rev-vdW-DF2 was 26% off, mostly too low, and misses). The 14 free-energy barriers to a layer's decomposition on metals were 51% off, mostly too high, which misses, and is no better than guessing one value for all (rev-vdW-DF2 was 50% off, and misses). The worst was four times too high, in a perfect layer that left its fragments no free site, and 3 more layers gave no value. The 10 chances that a precursor reacts at a collision were 4.2 decades off, too high in 8, which misses, and is no better than guessing one value for all (rev-vdW-DF2 was 4.0 decades off, too high in 8, and misses). About half of those references are our estimates from the dose that saturates a face, whereas the calculation is for its best site. The 12 chances that H₂ or CH₄ reacts at a collision with a metal were 1.6 decades off, too high in 12, which passes (rev-vdW-DF2 was 1.0 decades off, too high in 10, and passes). The 43 full layers' densities were 27% off, which misses. On metals the outcome was right for 42 of 43 molecules that react on heating, and 18 of 27 that leave whole, which misses. Another 5 of its slowest cases hadn't ended. No rate was checked for a precursor of Mo, Ru or Hf, on a native oxide, or for any precursor on a layer.", "In r²SCAN+rVV10, 39 bound states moved by 0.02 eV on average (1% of the binding), and by 0.2 eV at most. The tops of 34 fastest reactions moved by 0.11 eV (11% of the barrier): four were lower by 0.1 to 0.5 eV, and three were higher, the worst by 0.8 and 1.2 eV. Once a slower reaction's top fell by 0.5 eV, which made it the fastest. Both searches share their potentials and their rules for sites, so they can miss the same path.", "Outside the rates, energies are electronic ones, extrapolated to no smearing, with no zero-point, thermal or entropy terms and no spin–orbit coupling. They hold for this slab and coverage, and the slab's size wasn't varied for this case.", "The face is one ideal slab, without steps, defects or impurities other than any that its description names, and it carries one such molecule in each cell.", "These are calculated steps on ideal slabs, and no forecast of whether or where a film grows, even where the methods agree. A rule that we built on such steps called 22 of 50 published cases of selective deposition rightly (44%), where always saying “no selectivity” gets 25."], "binding": {"value": {"quantity": "adsorption energy, which is negative where it binds. With its sign turned it's the barrier to desorption, if none lies in the way of adsorption", "eV": {"r²SCAN+rVV10": -0.12, "HSE06-D3(BJ)": -0.12, "optB88-vdW": -0.11, "rev-vdW-DF2": -0.08}, "agreement": "The slab's 4 methods with dispersion agree on the sign, and span 0.04 eV, or 33% of r²SCAN+rVV10's value."}, "held_by": "no bond or hydrogen bond, going by distances", "shortest_distances_Å": {"its H to the face's Ti": 2.66}, "states": {"the surface alone": {"bonded_neighbours_Å": {"Ti28": "O89 1.81, O38 1.82, O14 1.83, O112 2.02, O102 2.06"}, "bader_charges_e": {"Ti28": 2.32}, "moments_muB": {"cell": 1.0, "Mo117": 0.78, "Cl120": 0.11}, "gap_eV": {"r²SCAN+rVV10": 1.0, "HSE06-D3(BJ)": 2.23}, "band_edges_from_the_vacuum_eV": {"r²SCAN+rVV10": {"highest_filled": -6.38, "lowest_empty": -5.39}, "HSE06-D3(BJ)": {"highest_filled": -7.27, "lowest_empty": -5.04}}, "dipole_e_Å": -0.24}, "the free molecule": {"bonded_neighbours_Å": {"H122": "H123 0.74", "H123": "H122 0.74"}, "bader_charges_e": {"H122": 0.0, "H123": 0.0}, "homo_lumo_gap_eV": {"r²SCAN+rVV10": 10.91, "HSE06-D3(BJ)": 11.49}}, "the bound molecule": {"bonded_neighbours_Å": {"Ti28": "O89 1.81, O38 1.81, O14 1.84, O112 2.03, O102 2.06", "H122": "H123 0.75", "H123": "H122 0.75"}, "bader_charges_e": {"Ti28": 2.32, "H122": 0.0, "H123": 0.01, "sum over the atoms from the gas": 0.01}, "moments_muB": {"cell": 1.0, "Mo117": 0.78, "Cl120": 0.11}, "gap_eV": {"r²SCAN+rVV10": 1.01, "HSE06-D3(BJ)": 2.24}, "dipole_e_Å": -0.2}}, "vibrations": {"method": "r²SCAN+rVV10, harmonic, with imaginary wavenumbers written as negative", "moving_atoms": "H2", "zero_point_energy_less_the_reactants_eV": 0.07, "wavenumbers_per_cm": [4349, 535, 267, 239, 190, 56]}, "positions_Å": "O14 3.50 10.56 14.07; Ti28 2.74 10.16 15.70; O38 3.93 9.00 16.43; O89 1.33 9.10 15.27; O102 1.36 11.69 15.70; O112 3.38 11.70 16.84; H122 1.57 10.07 18.09; H123 1.73 9.35 18.02"}, "reactions": [{"sort": "transfer of its hydrogen to the fragment's Cl", "equation": "MoCl₄* + H₂ → MoHCl₃* + HCl", "reacting_bonds": {"where_the_path's_search_began": "at the grafted Mo, with the molecule's hydrogen going straight to the Cl", "bonds_to_form": ["H123–Cl119", "Mo117–H122"], "bonds_to_break": ["H122–H123"], "bonds_free_to_break_or_stay": ["Ti100–Cl119", "Mo117–Cl119"]}, "outcome": "Two saddles were found on the path. The product has a lower form, which DFT relaxed from another start, and the way to it wasn't calculated.", "doubts": ["Some of these results are doubtful; see the notes after them."], "values": [{"quantity": "barrier, from the bound molecule to the highest saddle", "eV": {"r²SCAN+rVV10": 1.22, "HSE06-D3(BJ)": 1.07, "optB88-vdW": 1.27, "rev-vdW-DF2": 1.24}, "agreement": "The slab's 4 methods with dispersion span 0.20 eV, or 16% of r²SCAN+rVV10's value."}, {"quantity": "energy of the highest saddle, from the reactants apart", "eV": {"r²SCAN+rVV10": 1.1, "HSE06-D3(BJ)": 0.95, "optB88-vdW": 1.15, "rev-vdW-DF2": 1.16}, "agreement": "The slab's 4 methods with dispersion agree on the sign, and span 0.21 eV, or 19% of r²SCAN+rVV10's value."}, {"quantity": "reaction energy with all the products on the surface, from the reactants apart", "eV": {"r²SCAN+rVV10": 0.98, "HSE06-D3(BJ)": 0.83, "optB88-vdW": 1.05, "rev-vdW-DF2": 1.04}, "agreement": "The slab's 4 methods with dispersion agree on the sign, and span 0.22 eV, or 22% of r²SCAN+rVV10's value."}, {"quantity": "reaction energy with the by-product in the gas, from the reactants apart", "eV": {"r²SCAN+rVV10": 1.55, "HSE06-D3(BJ)": 1.38, "optB88-vdW": 1.63, "rev-vdW-DF2": 1.54}, "agreement": "The slab's 4 methods with dispersion agree on the sign, and span 0.25 eV, or 16% of r²SCAN+rVV10's value."}, {"quantity": "the same, with the product in its settled form", "eV": {"r²SCAN+rVV10": 1.04, "HSE06-D3(BJ)": 0.67, "optB88-vdW": 1.0, "rev-vdW-DF2": 0.97}, "agreement": "The slab's 4 methods with dispersion agree on the sign, and span 0.37 eV, or 36% of r²SCAN+rVV10's value."}, {"quantity": "desorption energy of the by-product, which includes the surface's relaxation afterwards, with no barrier searched for", "eV": {"r²SCAN+rVV10": 0.57, "HSE06-D3(BJ)": 0.56, "optB88-vdW": 0.58, "rev-vdW-DF2": 0.5}, "agreement": "The slab's 4 methods with dispersion agree on the sign, and span 0.08 eV, or 14% of r²SCAN+rVV10's value."}], "notes": ["HSE06-D3(BJ)'s values are less sure, since the program warned of the path's end (dispersion reference change)."], "states": [{"state": "the path's start", "is": "a minimum", "energy_eV": -0.12, "lengths_Å": {"H123–Cl119": 3.23, "Mo117–H122": 4.24, "H122–H123": 0.75, "Ti100–Cl119": 2.55, "Mo117–Cl119": 2.59}, "bonded_neighbours_Å": {"Ti100": "O89 1.79, O11 1.82, O115 1.95, O50 2.04, O71 2.07, Cl119 2.55", "Mo117": "O115 1.79, O71 2.17, Cl120 2.26, Cl118 2.28, Cl121 2.30, Cl119 2.59", "Cl119": "Ti100 2.55, Mo117 2.59", "H122": "H123 0.75", "H123": "H122 0.75"}, "bader_charges_e": {"Ti100": 2.32, "Mo117": 2.27, "Cl119": -0.62, "H122": 0.0, "H123": 0.01, "sum over the atoms from the gas": 0.01}, "moments_muB": {"cell": 1.0, "Mo117": 0.78, "Cl120": 0.11}, "gap_eV": {"r²SCAN+rVV10": 1.01, "HSE06-D3(BJ)": 2.24}, "dipole_e_Å": -0.2}, {"state": "saddle 1", "is": "a saddle", "energy_eV": 0.3, "lengths_Å": {"H123–Cl119": 2.63, "Mo117–H122": 2.61, "H122–H123": 0.75, "Ti100–Cl119": 2.34, "Mo117–Cl119": 4.0}, "angles_deg": {"H122–H123–Cl119": 170, "Ti100–Cl119–H123": 92, "Mo117–Cl119–H123": 42, "H123–H122–Mo117": 88, "Cl119–Mo117–H122": 57}, "imaginary_wavenumber_per_cm": 79, "bonded_neighbours_Å": {"Ti100": "O89 1.78, O11 1.88, O115 2.02, O50 2.05, O71 2.12, Cl119 2.34", "Mo117": "O115 1.75, O71 2.17, Cl118 2.25, Cl120 2.27, Cl121 2.28", "Cl119": "Ti100 2.34", "H122": "H123 0.75", "H123": "H122 0.75"}, "bader_charges_e": {"Ti100": 2.31, "Mo117": 2.27, "Cl119": -0.62, "H122": -0.03, "H123": 0.04}, "moments_muB": {"cell": 1.0, "Mo117": 0.78}, "gap_eV": {"r²SCAN+rVV10": 1.12, "HSE06-D3(BJ)": 2.35}, "dipole_e_Å": 0.08}, {"state": "intermediate 1", "is": "a minimum", "energy_eV": 0.28, "lengths_Å": {"H123–Cl119": 2.48, "Mo117–H122": 2.24, "H122–H123": 0.76, "Ti100–Cl119": 2.36, "Mo117–Cl119": 3.96}}, {"state": "saddle 2", "is": "a saddle", "energy_eV": 1.1, "lengths_Å": {"H123–Cl119": 1.3, "Mo117–H122": 1.68, "H122–H123": 1.83, "Ti100–Cl119": 3.2, "Mo117–Cl119": 3.72}, "angles_deg": {"H122–H123–Cl119": 146, "Ti100–Cl119–H123": 91, "Mo117–Cl119–H123": 38, "H123–H122–Mo117": 106, "Cl119–Mo117–H122": 52}, "imaginary_wavenumber_per_cm": 272, "bonded_neighbours_Å": {"Ti100": "O11 1.76, O89 1.82, O115 1.92, O71 1.97, O50 2.05", "Mo117": "H122 1.68, O115 1.80, O71 2.27, Cl120 2.27, Cl118 2.35, Cl121 2.39", "Cl119": "H123 1.30", "H122": "Mo117 1.68", "H123": "Cl119 1.30"}, "bader_charges_e": {"Ti100": 2.32, "Mo117": 2.11, "Cl119": -0.36, "H122": -0.24, "H123": 0.34}, "moments_muB": {"cell": 1.0, "Mo117": 0.8}, "gap_eV": {"r²SCAN+rVV10": 0.81, "HSE06-D3(BJ)": 2.03}, "dipole_e_Å": -0.31}, {"state": "the path's end", "is": "a minimum", "energy_eV": 0.98, "lengths_Å": {"H123–Cl119": 1.35, "Mo117–H122": 1.66, "H122–H123": 2.5, "Ti100–Cl119": 3.0, "Mo117–Cl119": 3.57}, "bonded_neighbours_Å": {"Ti100": "O11 1.77, O89 1.82, O115 1.92, O71 1.97, O50 2.06", "Mo117": "H122 1.66, O115 1.80, O71 2.30, Cl120 2.27, Cl118 2.34, Cl121 2.44", "Cl119": "H123 1.35", "H122": "Mo117 1.66", "H123": "Cl119 1.35"}, "bader_charges_e": {"Ti100": 2.32, "Mo117": 2.07, "Cl119": -0.43, "H122": -0.18, "H123": 0.38}, "moments_muB": {"cell": 1.0, "Mo117": 0.8}, "gap_eV": {"r²SCAN+rVV10": 0.8, "HSE06-D3(BJ)": 2.02}, "dipole_e_Å": -0.3}, {"state": "the surface after the step", "is": "a minimum", "lengths_Å": {"Mo117–H122": 1.66}, "bonded_neighbours_Å": {"Ti100": "O11 1.76, O89 1.83, O115 1.92, O71 1.93, O50 2.04", "Mo117": "H122 1.66, O115 1.80, O71 2.23, Cl120 2.27, Cl121 2.36, Cl118 2.41", "H122": "Mo117 1.66"}, "bader_charges_e": {"Ti100": 2.31, "Mo117": 2.08, "H122": -0.18}, "moments_muB": {"cell": 1.0, "Mo117": 0.79}, "gap_eV": {"r²SCAN+rVV10": 0.77, "HSE06-D3(BJ)": 1.99}, "band_edges_from_the_vacuum_eV": {"r²SCAN+rVV10": {"highest_filled": -6.04, "lowest_empty": -5.27}, "HSE06-D3(BJ)": {"highest_filled": -6.85, "lowest_empty": -4.87}}, "dipole_e_Å": -0.24, "other_bonds_since_the_reactants": "Ti43–Cl118 formed"}, {"state": "the leaving gas", "is": "a molecule of HCl", "lengths_Å": {"H123–Cl119": 1.28}, "bonded_neighbours_Å": {"Cl119": "H123 1.28", "H123": "Cl119 1.28"}, "bader_charges_e": {"Cl119": -0.29, "H123": 0.29}, "homo_lumo_gap_eV": {"r²SCAN+rVV10": 7.77, "HSE06-D3(BJ)": 8.29}}, {"state": "the settled product", "bonded_neighbours_Å": {"Ti100": "O11 1.75, O89 1.84, O71 1.87, O115 2.00, O50 2.09", "Mo117": "H122 1.67, O115 1.74, Cl121 2.28, Cl120 2.32, Cl118 2.35", "H122": "Mo117 1.67"}, "bader_charges_e": {"Ti100": 2.33, "Mo117": 2.07, "H122": -0.23}, "moments_muB": {"cell": 1.0, "Mo117": 0.81}, "gap_eV": {"r²SCAN+rVV10": 0.91, "HSE06-D3(BJ)": 2.2}, "dipole_e_Å": -0.15}], "vibrations_at_its_top": {"method": "r²SCAN+rVV10, harmonic, with imaginary wavenumbers written as negative", "moving_atoms": "H2Cl3", "zero_point_energy_less_the_reactants_eV": 0.1, "wavenumbers_per_cm": [2646, 1904, 840, 625, 407, 339, 278, 127, 113, 100, 95, 82, 73, 58, -282]}, "positions_Å": {"saddle 2": "O11 -1.01 9.28 14.16; O50 0.48 6.91 13.80; O71 -1.57 6.85 15.56; O89 1.51 8.91 15.39; Ti100 -0.16 8.19 15.26; O115 -0.67 8.55 17.08; Mo117 -1.66 7.23 17.80; Cl118 -3.97 7.24 17.37; Cl119 1.56 5.83 16.57; Cl120 -2.03 8.07 19.87; Cl121 -1.86 4.86 17.64; H122 -0.44 6.51 18.70; H123 0.66 5.68 17.50", "the surface after the step": "O11 -0.95 9.39 14.24; O50 0.58 6.91 13.85; O71 -1.43 6.85 15.49; O89 1.61 8.84 15.41; Ti100 -0.10 8.23 15.26; O115 -0.48 8.42 17.12; Mo117 -1.50 7.05 17.71; Cl118 -3.80 6.80 17.04; Cl120 -2.26 7.87 19.69; Cl121 -1.33 4.71 17.42; H122 -0.45 6.44 18.84"}, "notes_on_the_results": {"doubts": ["Its rate has the by-product leave before the product takes its settled form. If the two go together, the reaction may last more readily than its rate says, by up to 2.0 decades in r²SCAN+rVV10 at 250 °C."]}}], "rates": {"about": "Rates are by transition-state theory, from each named method's energies on r²SCAN+rVV10's structures, with a value for each temperature. The spread is the range of the methods' logarithms. rev-vdW-DF2 and optB88-vdW are close kin, so their agreement shows little. Gases are ideal, with their translation, rigid rotation, symmetry number and spin. Calculated vibrations are r²SCAN+rVV10's harmonic ones, of the whole molecule and of the surface's light atoms that it engages. A small imaginary one counts as real, and any under 50 cm⁻¹ is raised to that. Every site is taken to cover 0.2 nm², to match the calculated one, to ignore its neighbours and to trap each molecule that strikes it while it's empty. Desorption follows from that by detailed balance. “At once” marks a constant over kT/h, about 10¹³ s⁻¹, where this theory fails and no spread is given. A reaction's rate is how fast an unreacted site is converted for good, if that were its only reaction. A product can fall back until its by-product leaves, or until a further step uses it up, which is assumed to take a second. Only the time that a site spends unreacted is counted, so a rate can exceed that step's. The rate includes the wait for a molecule, so it can't exceed the collisions, and methods that all reach that limit may still differ on the barrier. Tunnelling, other conformers and a weakly bound molecule's free gliding are left out, so the spread isn't the whole error. These are single steps on an ideal face, and not rates of growth.", "celsius": [150, 250, 350, 450], "gas_pressure_Pa": 10, "log10_collisions_with_a_site_per_second": [5.3, 5.2, 5.2, 5.1], "the_whole_molecule": {"vibrations": "calculated", "entropy_of_adsorption_J_per_mol_K_at_250_C_and_1_bar": -80, "desorption": {"log10_prefactor_per_second_at_250_C": 13.2, "arrhenius_activation_energy_eV_at_250_C": {"r²SCAN+rVV10": 0.02, "HSE06-D3(BJ)": 0.02}, "log10_rate_constant_per_second": {"r²SCAN+rVV10": [12.9, 13.0, 13.0, 13.0], "rev-vdW-DF2": ["at once", "at once", "at once", "at once"], "optB88-vdW": ["at once", "at once", 13.1, 13.1], "HSE06-D3(BJ)": [12.9, 13.0, 13.0, 13.0]}}, "log10_share_of_sites_taken_if_it_did_not_react": {"r²SCAN+rVV10": [-7.6, -7.8, -7.8, -7.9], "rev-vdW-DF2": [-8.1, -8.1, -8.1, -8.1], "optB88-vdW": [-7.8, -7.8, -7.9, -7.9], "HSE06-D3(BJ)": [-7.6, -7.7, -7.8, -7.8], "spread": [0.5, 0.4, 0.3, 0.3]}}, "reactions": [{"equation": "MoCl₄* + H₂ → MoHCl₃* + HCl", "vibrations": "calculated", "over_its_transition_state_from_the_bound_molecule": {"log10_prefactor_per_second_at_250_C": 12.0, "arrhenius_activation_energy_eV_at_250_C": {"r²SCAN+rVV10": 1.2, "rev-vdW-DF2": 1.23, "optB88-vdW": 1.25, "HSE06-D3(BJ)": 1.06}, "log10_rate_constant_per_second": {"r²SCAN+rVV10": [-2.4, 0.4, 2.2, 3.5], "rev-vdW-DF2": [-2.7, 0.1, 2.0, 3.4], "optB88-vdW": [-3.0, -0.1, 1.8, 3.2], "HSE06-D3(BJ)": [-0.7, 1.7, 3.4, 4.6], "spread": [2.3, 1.8, 1.6, 1.4]}}, "log10_reverse_rate_constant_per_second": {"r²SCAN+rVV10": [12.2, 12.5, 12.7, 12.8], "rev-vdW-DF2": [12.2, 12.4, 12.6, 12.8], "optB88-vdW": [12.3, 12.6, 12.8, 12.9], "HSE06-D3(BJ)": [12.1, 12.4, 12.6, 12.7], "spread": [0.2, 0.2, 0.2, 0.2]}, "desorption_of_its_by_product": {"log10_prefactor_per_second_at_250_C": 15.4, "arrhenius_activation_energy_eV_at_250_C": {"r²SCAN+rVV10": 0.51, "rev-vdW-DF2": 0.44, "optB88-vdW": 0.52, "HSE06-D3(BJ)": 0.5}, "log10_rate_constant_per_second": {"r²SCAN+rVV10": [9.3, 10.5, 11.3, 11.8], "rev-vdW-DF2": [10.2, 11.2, 11.9, 12.4], "optB88-vdW": [9.3, 10.5, 11.2, 11.8], "HSE06-D3(BJ)": [9.5, 10.6, 11.4, 11.9], "spread": [0.9, 0.7, 0.7, 0.6]}}, "log10_chance_that_a_colliding_molecule_reacts_before_it_leaves": {"r²SCAN+rVV10": [-18.2, -14.6, -12.2, -10.5], "rev-vdW-DF2": [-18.0, -14.5, -12.1, -10.5], "optB88-vdW": [-19.0, -15.3, -12.8, -11.0], "HSE06-D3(BJ)": [-16.2, -13.0, -10.8, -9.3], "spread": [2.8, 2.3, 2.0, 1.7]}, "log10_rate_per_site_per_second": {"r²SCAN+rVV10": [-12.9, -9.4, -7.0, -5.3], "rev-vdW-DF2": [-12.7, -9.3, -6.9, -5.3], "optB88-vdW": [-13.8, -10.1, -7.6, -5.8], "HSE06-D3(BJ)": [-10.9, -7.7, -5.7, -4.2], "spread": [2.9, 2.4, 1.9, 1.6]}}]}, "notes_on_the_results": {"doubts": ["This is one patch of 1.5 nm² of one glass, whose sites differ from each other and from other patches'. It has a hollow about 5 Å deep. In r²SCAN+rVV10 its three water molecules gain 1.35, 1.05 and 0.44 eV in turn, so the last is too weakly bound to stay even in moist air, and the second would probably desorb in a hot, dry reactor.", "The fragment is taken as given. By r²SCAN+rVV10 at 250 °C and 10 Pa it forms at 10^4.1 s⁻¹ for each site."]}, "run_times": ["r²SCAN+rVV10 relaxation, with the learned potential PET-MAD choosing the steps, 7 runs (121 to 123 atoms): 195 to 607 s each on 16 vCPUs (AMD EPYC, Intel Xeon).", "r²SCAN+rVV10 single point, with a search for lower electronic states, 12 runs (121 to 123 atoms): 150 to 349 s each on 16 vCPUs (AMD EPYC, Intel Xeon).", "r²SCAN+rVV10 relaxation of a molecule in the DFT code, with the learned potential PET-MAD choosing the steps, 2 runs (2 atoms): 13 to 44 s each on 8 vCPUs (AMD EPYC, Intel Xeon).", "r²SCAN+rVV10 single point of a molecule in the DFT code, with a search for lower electronic states, 2 runs (2 atoms): 16 to 18 s each on 8 vCPUs (AMD EPYC).", "search for the step's paths with the learned potential PET-MAD and D3(BJ) (123 atoms): 2,717 s on 16 vCPUs (AMD EPYC).", "first guesses at the step's saddles with the learned potential PET-MAD and D3(BJ) (123 atoms): 308 s on 16 vCPUs (AMD EPYC).", "searches for saddles and their ends with a learned potential, and not DFT, 3 runs (123 atoms): 11 to 80 s each on one shared H100.", "turning groups about their bonds, with no energies: 1 s on 4 vCPUs (AMD EPYC).", "checks of the proposed structures with the learned potential PET-MAD and D3(BJ) (123 atoms): 194 s on 8 vCPUs (AMD EPYC).", "r²SCAN+rVV10 search for saddles and their ends in the DFT code, with the learned potential PET-MAD choosing the steps (123 atoms): 1,859 s on 32 vCPUs (AMD EPYC).", "r²SCAN+rVV10 search for saddles and their ends in the DFT code, with the learned potential PET-MAD choosing the steps (123 atoms): 283 s on one H100.", "anneals by molecular dynamics, and relaxations with a learned potential, and not DFT (121 atoms): 73 s on one shared H100.", "rev-vdW-DF2 single point, with a search for lower electronic states, 3 runs (121 atoms): 104 to 161 s each on 16 vCPUs (AMD EPYC, Intel Xeon).", "optB88-vdW single point, with a search for lower electronic states, 3 runs (121 atoms): 107 to 148 s each on 16 vCPUs (AMD EPYC, Intel Xeon).", "HSE06-D3(BJ) single point, with a search for lower electronic states, 3 runs (121 atoms): 461 to 471 s each on 16 vCPUs (AMD EPYC, Intel Xeon).", "rev-vdW-DF2 single point of a molecule in the DFT code, with a search for lower electronic states, 2 runs (2 atoms): 10 to 13 s each on 8 vCPUs (AMD EPYC).", "optB88-vdW single point of a molecule in the DFT code, with a search for lower electronic states, 2 runs (2 atoms): 10 to 13 s each on 8 vCPUs (AMD EPYC).", "HSE06-D3(BJ) single point of a molecule in the DFT code, with a search for lower electronic states, 2 runs (2 atoms): 9 to 12 s each on 8 vCPUs (AMD EPYC).", "rev-vdW-DF2 single points on 5 structures in the DFT code, with a search for lower electronic states (123 atoms): 1,076 s on 16 vCPUs (Intel Xeon).", "optB88-vdW single points on 5 structures in the DFT code, with a search for lower electronic states (123 atoms): 460 s on 16 vCPUs (AMD EPYC).", "HSE06-D3(BJ) single points on 5 structures in the DFT code, with a search for lower electronic states (123 atoms): 1,681 s on 16 vCPUs (AMD EPYC).", "r²SCAN+rVV10 force constants by finite differences in the DFT code, 7 runs (121 to 123 atoms): 257 to 1,805 s each on 16 vCPUs (AMD EPYC, Intel Xeon).", "r²SCAN+rVV10 force constants by finite differences in the DFT code, 2 runs (2 atoms): 25 to 92 s each on 8 vCPUs (AMD EPYC, Intel Xeon)."]}